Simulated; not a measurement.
{"formula": "RbUSe2F", "space_group": "P2_1/m", "property": "band gap", "method": {"name": "HSE06, without phonons or spin–orbit coupling", "program": "dft", "known_error": "We have no test on such magnets, and in our tests on four magnetic dioxides of actinides HSE06 missed the measured gap by 0.3 eV on average."}, "notes": ["HSE06 with spin–orbit coupling isn't set up here for magnets.", "Spin–orbit coupling, which is left out, splits a partly filled f shell, and may change this gap markedly.", "Coordinates of k are in the reciprocal axes of the conventional cell.", "The remaining notes are on the crystal's structure and ground state.", "A partly filled 5f shell has several states in r²SCAN, and a calculation can end in one that is up to 0.1 eV per atom above the lowest, with another gap and another ranking of the magnetic orders.", "The ground state's moments on uranium are the spins alone, without the orbital moments that spin–orbit coupling brings. The real moments on uranium, and their order, may be quite different, or they may vanish.", "r²SCAN puts the filled 5f levels of uranium too high and the empty ones too low, so the real gap may be much wider than r²SCAN's.", "r²SCAN+rVV10 can choose the wrong magnetic order, or give one to a crystal that really has none."], "structure": {"cell": {"a": 7.76, "b": 4.251, "c": 9.263, "beta": 106.3}, "sites": [["Rb", "2e", 0.2029, 0.25, 0.3136], ["U", "2e", 0.3142, 0.25, 0.8244], ["Se", "2e", 0.675, 0.25, 0.3702], ["Se", "2e", 0.6959, 0.25, 0.9632], ["F", "2e", 0.0316, 0.25, 0.7573]], "relaxed_in": "r²SCAN+rVV10", "starting_structure": "a calculated one from the Alexandria database"}, "values": {"band_gap_eV": 2.47, "gap_type": "indirect", "valence_top_at": "Γ", "conduction_bottom_at": "zone-boundary point k = (0, 0.5, 0)", "least_direct_gap_eV": 2.56, "least_direct_gap_at": "Γ", "band_gap_with_spin_orbit_eV": null}, "ground_state": {"method": "r²SCAN+rVV10", "program": "dft", "energy_above_hull_meV_per_atom": 0, "band_gap_eV": 0.62, "band_gap_with_spin_orbit_eV": 0.51, "magnetic_order": "antiferromagnetic"}, "run_times": {"this_property": ["HSE06 single point with band energies, 2 runs (10 atoms, 30 k-points, bands at 9 k-points, spin-polarised): 5.3 to 22 min each on 16 vCPUs (Intel Xeon).", "PBEsol+U single point, 2 runs (10 atoms, 12 k-points, spin-polarised): 25 s to 2.3 min each on 4 vCPUs (Intel Xeon).", "PBEsol+U search for the lowest filling of the orbitals (10 atoms, 12 k-points, spin-polarised, light settings): 2.8 min on 4 vCPUs (Intel Xeon).", "Together these used 7.6 vCPU-hours."]}}